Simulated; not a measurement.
{"formula": "ZnNiScO4", "space_group": "C2/c", "property": "electronic permittivity and Born charges", "method": {"name": "HSE06 perturbation theory, with the ions held, on the structure from r²SCAN+U (U = 2.4 eV on Ni), in its magnetic order and averaged over that order's domains", "program": "dft", "known_error": "In our tests of HSE06 on 15 magnetic insulators, beside four in which it gave no value or didn't finish, the electronic permittivity was typically 6% from the measured one, and no crystal's mean error was much over 10%, except in two compounds of Eu, whose values were 20 and 51% too high."}, "notes": ["The indices and the reflectance, at normal incidence, hold well below the gap and above the vibrations, and the polarisability is by Clausius and Mossotti's relation. A single permittivity is a mean over directions, and the single index and the reflectance follow from the mean electronic permittivity. The principal indices are listed lowest first, and the birefringence is their spread.", "Tensors have x along a and y in the plane of a and b, and a Born tensor is that of the atom at its site's listed position, with a row for each direction of the field. An element's sites are numbered in the structure's order.", "The structure's stability wasn't tested in HSE06.", "The remaining notes are on the crystal's structure and ground state.", "In our tests on oxides, the gap in r²SCAN with a U missed measured ones by 0.5 eV on average, and was about as often too wide as too narrow.", "r²SCAN+U can choose the wrong magnetic order, or give one to a crystal that really has none.", "With a U, an order of the d orbitals can distort a crystal far more than it really does."], "caution": "Some of these results are doubtful; see the notes after them.", "values": {"electronic_permittivity": 4.92, "refractive_index": 2.22, "principal_refractive_indices": [2.111, 2.226, 2.315], "birefringence": 0.203, "reflectance_below_the_gap": 0.143, "electronic_polarisability_Å3_per_formula_unit": 10.3, "electronic_permittivity_tensor": [[5.35, 0, -0.08], [0, 4.96, 0], [-0.08, 0, 4.46]], "born_charges_e": [{"site": "Zn", "mean": 2.41, "tensor": [[2.56, 0, 0.46], [0, 2.45, 0], [0.19, 0, 2.23]]}, {"site": "Ni", "mean": 2.18, "tensor": [[2.26, 0.29, -0.73], [0.27, 2.14, -0.22], [-0.31, -0.25, 2.14]]}, {"site": "Sc", "mean": 3.68, "tensor": [[3.63, 1.43, 0.34], [1.36, 3.82, 1.22], [0.29, 0.52, 3.61]]}, {"site": "O1", "mean": -2.07, "tensor": [[-1.82, 0.01, 0.07], [0.13, -2.32, -0.09], [0.05, -0.01, -2.06]]}, {"site": "O2", "mean": -2.07, "tensor": [[-2.4, 0.14, -0.11], [-0.03, -1.88, -0.04], [-0.13, -0.09, -1.93]]}]}, "structure": {"cell": {"a": 8.385, "b": 8.226, "c": 6.03, "beta": 133.01}, "sites": [["Zn", "4e", 0, 0.3657, 0.25], ["Ni", "4a", 0, 0, 0], ["Sc", "4c", 0.25, 0.25, 0], ["O", "8f", 0.0088, 0.2316, 0.5258], ["O", "8f", 0.2268, 0.0018, 0.4919]], "relaxed_in": "r²SCAN+U (U = 2.4 eV on Ni)", "starting_structure": "a calculated one from the Alexandria database"}, "ground_state": {"method": "r²SCAN+U", "program": "dft", "energy_above_hull_meV_per_atom": 55, "magnetic_order": "antiferromagnetic", "kind_of_order_is_decided_in_this_method": false}, "notes_on_the_results": {"notes": ["Where the gap without exact exchange is narrow or closed, as it is here, HSE06's electronic permittivity can be far off.", "The remaining notes are on the crystal's structure and ground state.", "The crystal's relaxation began in space group Imma with 14 atoms in the primitive cell, and didn't keep that symmetry.", "The magnetic order is undecided, since the lowest states are too close to rank with confidence.", "The gap depends on the order: in r²SCAN+U and on the same k-points, another state, with a net moment of 1.0 μB per formula unit, has a gap that is 0.20 eV narrower."]}, "run_times": {"this_property": ["HSE06 single point (14 atoms, 60 k-points, spin-polarised): 9.4 min on 16 vCPUs (Intel Xeon).", "HSE06 DFPT permittivity and Born charges with their ground state (14 atoms, 60 k-points, further k-points of its own for the field's response, spin-polarised): 13 min on 32 vCPUs (Intel Xeon).", "Together these used 9.3 vCPU-hours."]}}